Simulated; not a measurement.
{"formula": "Mg2CuIn", "space_group": "I4/mmm", "property": "orbital make-up of the electronic states", "method": {"name": "r²SCAN, with Löwdin's projections of the states", "program": "our DFT code", "known_error": "In our tests on 61 crystals, our DFT code and VASP agreed within 0.05 eV on a centre and 1 point on a share nine times in ten, but another choice of orbitals often changes a share by 10 to 60% of itself, and typically moves a centre by 0.1 eV, or by 0.3 for an early metal's d and 0.7 for a metal's p."}, "notes": ["Our DFT code projects the states on free atoms' orbitals, made orthogonal by Löwdin's method, and our own script averages over energy, so counts and shares are approximate.", "A shell's centre is the mean energy of the middle 80% of its filled states, over all its element's atoms, and its marks are the means around their 10% and 90% points. Its count includes its share of the bonds, so a formally empty shell has one too.", "Energies are from the Fermi level, and states are counted down to −12 eV, or −17 for In 5s and In 5p. A shell may have gaps between its marks, so its centre is a mean and needn't be a level. Weight in a distant band can pull a mark far out, and the centre too.", "Densities of states are of both spins, and are converged to about 5%, except beside narrow peaks and in dips. Those at the Fermi level are averaged over about 0.1 eV, so beside a steep edge they take in its tail.", "These states are calculated without spin–orbit coupling, which would split In 5p."], "caution": "Some of these results are doubtful; see the notes after them.", "values": {"filled_shells": {"Cu 3d": {"electrons_per_atom": 9.8, "centre_eV": -3.04, "lower_mark_eV": -3.5, "upper_mark_eV": -2.4}, "In 5s": {"electrons_per_atom": 1.6, "centre_eV": -5.93, "lower_mark_eV": -8.2, "upper_mark_eV": -1.6}, "In 5p": {"electrons_per_atom": 3.4, "centre_eV": -2.87, "lower_mark_eV": -5.6, "upper_mark_eV": -0.6}}, "states_at_the_fermi_level_per_eV_per_atom": 0.29, "mean_states_per_eV_per_atom_in_ranges_from_the_fermi_level": {"−1.5 to 0 eV": 0.34, "−0.3 to 0 eV": 0.33, "0 to 0.3 eV": 0.3, "0 to 1.5 eV": 0.33}, "shares_at_the_fermi_level_percent": {"In 5p": 39, "In 5s": 8, "Cu 3d": 6, "the rest": 48}, "states_at_the_fermi_level_per_eV_per_atom_of_its_element": {"Cu 3d": 0.068, "In 5s": 0.09, "In 5p": 0.46}}, "structure": {"cell": {"a": 4.29, "c": 8.126}, "sites": [["Mg", "4d", 0, 0.5, 0.25], ["Cu", "2a", 0, 0, 0], ["In", "2b", 0, 0, 0.5]], "relaxed_in": "r²SCAN", "starting_structure": "a calculated one from the Alexandria database"}, "ground_state": {"method": "r²SCAN", "program": "our DFT code", "energy_above_hull_meV_per_atom": 97, "magnetic_order": "none"}, "notes_on_the_results": {"notes": ["Within 1.5 eV of the Fermi level the density of states, per eV and atom and averaged over about 0.1 eV, is highest (0.37) at −1.20 eV. Within 1.5 eV of the Fermi level it is lowest (0.29) at +0.10 eV.", "The rest of the states lies in shells that aren't named, such as most elements' outer s, or in no orbital, as between the atoms. At the Fermi level it is so large that the named shells are a poor description. Most metals' empty p shells aren't projected on, so their neighbours' counts and shares take in part of that weight."]}, "run_times": {"this_property": ["Our DFT code, r²SCAN single point with density of states (4 atoms, 9×9×9 k-mesh, 17×17×17 k-mesh for the density of states): 47 s on 4 vCPUs (Intel Xeon)."]}}